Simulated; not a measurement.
{"formula": "Ba3CeCr2O9", "space_group": "C2", "property": "refractive index and optical absorption", "method": {"name": "r²SCAN+U by independent particles, moved to HSE06's gap, without excitons, local fields, phonons or spin–orbit coupling", "program": "dft", "known_error": "We have no test on magnets, and in our tests on 54 other crystals with direct gaps over 1.2 eV, it missed the refractive index measured below the gap by 3% on average."}, "notes": ["The onsets share the error of HSE06's gap. In our tests on 44 magnetic insulators of 3d metals, HSE06 missed the measured gap, mostly an edge of absorption, by 0.7 eV on average, and was usually too wide.", "The remaining notes are on the crystal's structure and ground state.", "r²SCAN+U can choose the wrong magnetic order, or give one to a crystal that really has none.", "With a U, an order of the d orbitals can distort a crystal far more than it really does."], "caution": "Some of these results are doubtful; see the notes after them.", "values": {"refractive_index_at_long_wavelengths": 2.34, "electronic_permittivity": 5.46, "refractive_index_at_589_nm": 2.53, "refractive_index_at_589_nm_by_polarisation": {"along b": 2.41, "at 36° from c": 2.42, "at 37° from a": 2.74}, "birefringence_at_long_wavelengths": 0.16, "birefringence_at_589_nm": 0.328, "abbe_number": null, "onset_of_direct_absorption_at_1_per_μm_eV": 2.68, "onset_above_band_gap_eV": 0.2, "onset_of_direct_absorption_at_10_per_μm_eV": 2.74, "direct_absorption_at_589_nm_per_μm": 0, "efficiency_of_an_ideal_solar_cell_0.5_μm_thick_by_direct_absorption_percent": 9.1}, "structure": {"cell": {"a": 9.934, "b": 5.795, "c": 7.126, "beta": 90.69}, "sites": [["Ba", "2a", 0, 0, 0], ["Ba", "4c", 0.1675, 0.4997, 0.6818], ["Ce", "2b", 0, 0.9988, 0.5], ["Cr", "4c", 0.1647, 0.4935, 0.1559], ["O", "2a", 0, 0.5063, 0], ["O", "4c", 0.086, 0.2637, 0.3153], ["O", "4c", 0.0869, 0.7317, 0.3138], ["O", "4c", 0.1834, 0.0049, 0.6852], ["O", "4c", 0.2452, 0.2671, 0.0062]], "relaxed_in": "r²SCAN+U (U = 1 eV on Ce and 1 eV on Cr)", "starting_structure": "a calculated one from the Alexandria database"}, "ground_state": {"method": "r²SCAN+U", "program": "dft", "energy_above_hull_meV_per_atom": 67, "magnetic_order": "antiferromagnetic"}, "notes_on_the_results": {"notes": ["Every transition is moved up by 1.61 eV, which makes the least direct gap 2.48 eV, as in HSE06. That is also its band gap.", "The transition across r²SCAN+U's least direct gap is forbidden or nearly so: its Kane energy 2|p|²/m is under 0.01 eV. No transition at that point up to 3.0 eV higher has a mean Kane energy of 1 eV.", "Some polarisation reaches 1 per μm at 2.65 eV, and at 2.73 eV all of them do, a spread of 0.09 eV. The first polarisation lies at 38° from a and the last at 37° from c, 90° apart.", "Up to 9 eV, the mean ε₂, smoothed by 0.1 eV, has 5 peaks, of which the lowest in energy and the most prominent are 4.8 at 2.8 eV, 3.3 at 4.1 eV, 4.7 at 6.0 eV and 4.5 at 7.4 eV.", "The mean index rises by 0.3279 from 656 to 486 nm, for an Abbe number of 4.7, which doesn't count, since the crystal absorbs at or near those wavelengths.", "Sunlight (AM1.5G) offers 6.5 mA/cm² above the band gap of 2.48 eV, of which a film 500 nm thick on a mirror, with no reflection at its front, absorbs 4.6. With only the radiative loss of a perfect absorber with that gap, a film's efficiency would be 9.1%. That is as uncertain as the absorption near the edge.", "The shift exceeds the gap that it corrects, so the strength of the absorption near the edge is uncertain. Where that absorption is strong, the index is uncertain too, even at long wavelengths. In a magnet one shift for all transitions is crude, and those within an ion's own shell, which colour many such crystals, are missing. r²SCAN+U misplaces the f levels of Ce, so the transitions from or to them are unreliable.", "The remaining notes are on the crystal's structure and ground state.", "The crystal's relaxation began in space group P-3m1 with 15 atoms in the primitive cell, and didn't keep that symmetry.", "In our tests on oxides of tetravalent or pentavalent Cr, so narrow a gap in r²SCAN with a U was typically a quarter of HSE06's. So it may be several times too narrow, though the only one that we could set against measurement was too wide."]}, "run_times": {"this_property": ["HSE06 single point with band energies (30 atoms, 30 k-points, bands at 6 k-points, spin-polarised): 28 min on 16 vCPUs (Intel Xeon).", "r²SCAN+U single point with independent-particle optics, 2 runs (30 atoms, 128 k-points, spin-polarised): 63 s (1 k-point for the optics, 113 empty bands) and 81 min (163 empty bands, k·p interpolation between the k-points) on 16 vCPUs.", "Together these used 30 vCPU-hours."]}}